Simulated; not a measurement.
{"material": "amorphous SiO₂/largely crystalline HfO₂ with an oxide layer of 75% Zr and 25% Al", "family": "dipole layers between amorphous silica and largely crystalline hafnia", "design": {"dopant": "Zr", "codopant": "Al", "share": 25}, "added_cations_1e14_per_cm2": {"Al": 1.81, "Zr": 5.44}, "method": "Learned potentials made this structure. NEP89 quenched the two films, and PET-MAD relaxed them, and then, with every mass set to 25 u, melted the middle of the stack at 5000 K, held it at 3200 K for 4.5 ps, cooled it to 1400 K in 9 ps and then to 100 K, and relaxed it. r²SCAN at 500 eV (PAW, Γ point, dipole correction) then relaxed it for up to 12 steps, towards 0.12 eV/Å. Atoms tagged 0 stayed where the potentials put them, and those tagged 2 moved as one body. The undoped stacks' and crystalline oxides' values were calculated beforehand in the DFT code, with the same PAW files. A threshold shift is the vacuum step of a blank, which is the same stack with a layer of HfO₂, less this stack's.", "check_against_measurements": "This method missed its check: for six elements, differences between mean shifts were 0.32 V off, where 0.25 was allowed and predicting no change gives 0.44. That supports a large change's direction, and not its size. The other quantities are unchecked. Measured with Al alone, in other stacks: +40 mV for each 10¹⁴/cm² (Suarez-Segovia et al., IEEE Electron Device Letters), and +0.12 V for 0.56 nm of its oxide (Zheng et al., IEEE Transactions on Electron Devices, 2022). No measured shift was compared for Zr.", "limits": "There is no silicon channel, gate metal or fixed charge, and the layer was put at the interface by hand. The potentials have no explicit long-range electrostatics. PET-MAD's energies favour large dipoles more than r²SCAN's do, so it probably exaggerates differences between layers. The slab's free faces can set its gap. The melt's height is fixed by an assumed volume for each oxide, which the added thickness mostly repeats.", "note": "This is one small glass. Its step scatters from glass to glass by 0.6 to 1.2 V, depending on the layer, so only the mean of many is a prediction. A state's shares are as the DFT code divides it among the atoms, and another division would give other shares.", "zero_of_the_shifts": "The blank only adds HfO₂ to HfO₂, which should shift nothing, yet its vacuum step lies 0.26 ± 0.05 V from that of the stack with no layer, for an unknown cause. So the zero of these shifts is unsure by about that much, and those from the blank were mostly more negative than the measured ones. This layer's mean shift is negative from the blank and positive from the stack with no layer, so the calculation doesn't show which way it moves a threshold.", "threshold_shift_of_all_cells_V": {"mean": -0.049, "standard_error": 0.066, "cells": 128, "mean_from_the_stack_with_no_layer": 0.216}, "r2SCAN": {"vacuum_step_hafnia_less_silica_eV": -0.83, "slab_gap_eV": 3.44, "highest_filled_state_shares": {"O": 0.95, "Si": 0.0, "Hf": 0.05, "Zr": 0.0, "Al": 0.0}, "lowest_empty_state_shares": {"O": 0.34, "Si": 0.02, "Hf": 0.0, "Zr": 0.63, "Al": 0.0}, "threshold_shift_V": -0.695, "largest_force_left_eV_per_angstrom": 0.09, "dopants": {"Al": {"effective_coordination_number": 3.93, "oxygen_bond_angstrom": 1.759, "share_of_its_oxygens_on_Si": 0.62, "share_of_its_oxygens_on_Hf": 0.5}, "Zr": {"effective_coordination_number": 5.13, "oxygen_bond_angstrom": 2.066, "share_of_its_oxygens_on_Si": 0.23, "share_of_its_oxygens_on_Hf": 0.73}}, "Si_O_Si_bridges": 42, "oxygens_on_one_Si": 12, "O_O_bonds": 0}, "structure_from_the_learned_potentials": {"cell_angstrom": [10.5, 10.5, 29.0], "elements": "O Si Si O O O Si O O O O Si O Si Si O Si Si O O O Si Si O O O O O O O O O Si O O O Si Si O O O Si O O O O Si O Si O Si O O O O Si O O Si Si O O Si Si O O Si O Si O O O Hf O O Hf O O Hf O O O Hf Hf Hf O O Hf O O Hf O O Hf O O O Hf O O O O O O Hf Hf O O O O O O O O O O O Hf Hf O O O O O O Hf Hf O O Hf O O Hf Hf Hf O O O O Hf O Hf Hf Hf O O O O O O O Zr O Al Zr O O O O O Zr Al Zr O O Zr Zr", "tags": "11011110011110101111101110110111100101000000001100000110011111001001000012212211222112212211122211111112211121121222122111212212221122222111122111111111111111111111111", "positions_angstrom": [[1.706, 2.834, 9.623], [2.048, 8.304, 9.433], [0.545, 3.571, 8.807], [0.601, 2.782, 12.019], [10.2, 4.459, 9.89], [8.42, 2.736, 11.836], [5.704, 3.114, 13.506], [4.433, 6.752, 5.22], [5.133, 9.379, 5.716], [8.931, 9.525, 10.507], [4.879, 5.512, 9.463], [9.621, 5.676, 10.751], [1.211, 7.527, 13.809], [8.955, 9.348, 6.857], [5.256, 0.022, 13.191], [5.259, 4.156, 5.276], [1.491, 7.112, 12.244], [9.16, 10.207, 13.754], [2.868, 6.265, 12.287], [4.882, 0.738, 10.342], [8.312, 5.344, 11.695], [8.358, 6.497, 8.11], [3.559, 10.477, 10.926], [6.099, 3.904, 12.147], [3.098, 3.488, 11.913], [4.256, 7.725, 7.658], [8.911, 6.718, 9.662], [0.182, 6.224, 11.782], [6.817, 6.023, 8.034], [5.136, 1.648, 13.135], [0.2, 7.836, 16.495], [10.198, 9.739, 14.896], [5.979, 0.06, 9.372], [9.848, 2.943, 7.833], [9.446, 10.3, 8.071], [3.998, 9.859, 12.374], [4.066, 5.213, 5.654], [2.017, 2.572, 11.209], [5.896, 3.523, 7.686], [5.955, 1.586, 5.761], [10.474, 4.151, 5.543], [6.244, 3.152, 6.14], [1.408, 8.662, 7.894], [2.59, 8.597, 5.653], [10.284, 9.016, 5.931], [8.441, 7.936, 7.43], [7.485, 3.968, 11.375], [9.886, 1.412, 10.136], [6.064, 0.06, 6.374], [7.864, 3.404, 5.954], [1.165, 8.214, 6.361], [2.559, 4.74, 5.206], [1.379, 4.453, 7.71], [7.399, 0.866, 9.446], [2.374, 1.002, 11.239], [1.242, 4.994, 6.158], [0.971, 6.608, 6.189], [2.555, 6.753, 9.263], [9.796, 1.907, 11.683], [8.917, 0.3, 9.49], [6.3, 9.013, 9.825], [7.145, 4.05, 9.804], [9.262, 3.897, 6.618], [3.867, 6.323, 8.447], [3.16, 9.452, 9.726], [5.434, 0.229, 7.874], [4.122, 8.143, 6.059], [1.4, 8.216, 10.967], [6.134, 4.733, 8.748], [9.126, 5.378, 7.26], [7.634, 10.082, 6.217], [3.843, 5.244, 7.253], [3.679, 2.083, 18.329], [5.549, 7.682, 21.977], [5.548, 10.405, 21.783], [9.027, 4.791, 16.465], [9.048, 7.682, 21.975], [7.3, 5.196, 23.738], [4.909, 4.545, 16.402], [7.904, 1.353, 16.815], [9.051, 10.405, 21.784], [0.298, 2.755, 23.788], [9.048, 3.903, 23.365], [8.842, 4.953, 19.704], [7.104, 2.524, 18.32], [3.797, 5.196, 23.738], [9.046, 2.431, 21.975], [3.812, 7.754, 17.659], [3.798, 8.004, 23.79], [7.298, 2.754, 23.794], [9.29, 10.384, 19.693], [0.314, 1.108, 20.159], [9.082, 3.585, 18.285], [9.05, 9.152, 23.367], [0.299, 8.004, 23.79], [0.299, 10.447, 23.741], [0.748, 4.766, 16.783], [2.068, 5.287, 19.608], [3.402, 3.209, 16.467], [7.761, 6.473, 15.936], [5.508, 1.266, 17.63], [0.396, 8.866, 20.214], [0.268, 9.918, 18.055], [0.297, 5.197, 23.738], [2.049, 3.902, 23.365], [1.562, 6.439, 15.646], [2.407, 3.528, 19.036], [7.284, 6.386, 20.004], [7.298, 10.445, 23.741], [3.536, 1.161, 20.1], [6.928, 3.001, 14.504], [9.05, 5.156, 21.781], [5.108, 3.692, 18.427], [2.049, 10.405, 21.783], [5.549, 5.156, 21.782], [5.549, 2.431, 21.978], [8.554, 8.633, 18.858], [5.549, 3.903, 23.365], [7.298, 6.567, 22.265], [1.967, 4.668, 14.381], [9.041, 6.211, 18.08], [0.19, 6.028, 20.071], [2.049, 2.43, 21.976], [10.001, 5.895, 14.966], [3.798, 2.755, 23.791], [3.798, 1.316, 22.266], [5.644, 5.201, 19.695], [7.299, 8.004, 23.792], [2.047, 5.156, 21.782], [2.049, 9.152, 23.366], [3.84, 6.106, 20.087], [2.434, 0.651, 17.74], [0.298, 6.566, 22.264], [5.549, 9.152, 23.367], [0.297, 1.316, 22.265], [2.048, 7.682, 21.974], [3.798, 10.446, 23.742], [2.688, 8.547, 16.202], [3.608, 6.06, 16.172], [1.959, 10.307, 19.649], [1.915, 6.707, 18.13], [7.298, 1.316, 22.267], [3.798, 6.567, 22.264], [7.282, 7.521, 17.66], [5.632, 8.803, 17.47], [9.819, 0.609, 12.618], [3.159, 8.82, 19.137], [4.644, 4.209, 14.179], [7.903, 8.911, 16.266], [5.53, 6.256, 17.884], [6.542, 9.905, 12.379], [0.031, 7.741, 18.619], [7.973, 0.557, 14.425], [3.19, 4.75, 13.092], [1.382, 3.217, 15.629], [9.658, 3.096, 15.393], [5.308, 10.127, 14.751], [7.012, 4.075, 16.801], [7.153, 3.829, 19.968], [8.683, 8.685, 13.223], [7.508, 8.594, 11.341], [8.225, 2.101, 15.24], [9.228, 7.71, 15.047], [1.474, 1.272, 15.322], [7.727, 1.122, 19.73], [1.283, 10.044, 16.285], [6.452, 10.366, 16.348]]}, "structure_after_r2SCAN": {"cell_angstrom": [10.5, 10.5, 29.0], "elements": "O Si Si O O O Si O O O O Si O Si Si O Si Si O O O Si Si O O O O O O O O O Si O O O Si Si O O O Si O O O O Si O Si O Si O O O O Si O O Si Si O O Si Si O O Si O Si O O O Hf O O Hf O O Hf O O O Hf Hf Hf O O Hf O O Hf O O Hf O O O Hf O O O O O O Hf Hf O O O O O O O O O O O Hf Hf O O O O O O Hf Hf O O Hf O O Hf Hf Hf O O O O Hf O Hf Hf Hf O O O O O O O Zr O Al Zr O O O O O Zr Al Zr O O Zr Zr", "tags": "11011110011110101111101110110111100101000000001100000110011111001001000012212211222112212211122211111112211121121222122111212212221122222111122111111111111111111111111", "positions_angstrom": [[1.662, 2.782, 9.616], [2.015, 8.277, 9.424], [0.545, 3.571, 8.807], [0.527, 2.7, 12.028], [10.188, 4.438, 9.893], [8.344, 2.674, 11.833], [5.543, 3.045, 13.433], [4.433, 6.752, 5.22], [5.133, 9.379, 5.716], [8.84, 9.453, 10.482], [4.876, 5.509, 9.46], [9.572, 5.636, 10.754], [1.112, 7.485, 13.786], [8.955, 9.348, 6.857], [5.135, -0.037, 13.128], [5.259, 4.156, 5.276], [1.424, 7.095, 12.232], [8.984, 10.123, 13.701], [2.796, 6.238, 12.273], [4.813, 0.727, 10.323], [8.274, 5.281, 11.702], [8.358, 6.497, 8.11], [3.493, 10.447, 10.889], [6.022, 3.865, 12.115], [3.008, 3.461, 11.874], [4.256, 7.725, 7.658], [8.869, 6.683, 9.671], [0.123, 6.208, 11.768], [6.817, 6.023, 8.034], [4.964, 1.587, 13.041], [-0.023, 7.738, 16.41], [9.978, 9.623, 14.853], [5.93, 0.048, 9.379], [9.848, 2.943, 7.833], [9.446, 10.3, 8.071], [3.892, 9.774, 12.314], [4.066, 5.213, 5.654], [1.938, 2.514, 11.204], [5.896, 3.523, 7.686], [5.955, 1.586, 5.761], [10.474, 4.151, 5.543], [6.244, 3.152, 6.14], [1.408, 8.662, 7.894], [2.59, 8.597, 5.653], [10.284, 9.016, 5.931], [8.441, 7.936, 7.43], [7.429, 3.919, 11.377], [9.835, 1.357, 10.141], [6.064, 0.06, 6.374], [7.864, 3.404, 5.954], [1.165, 8.214, 6.361], [2.559, 4.74, 5.206], [1.379, 4.453, 7.71], [7.359, 0.834, 9.46], [2.298, 0.95, 11.227], [1.242, 4.994, 6.158], [0.971, 6.608, 6.189], [2.545, 6.736, 9.249], [9.717, 1.839, 11.685], [8.868, 0.247, 9.494], [6.214, 8.988, 9.783], [7.132, 4.034, 9.799], [9.262, 3.897, 6.618], [3.867, 6.323, 8.447], [3.119, 9.427, 9.69], [5.434, 0.229, 7.874], [4.122, 8.143, 6.059], [1.349, 8.188, 10.942], [6.134, 4.733, 8.748], [9.126, 5.378, 7.26], [7.634, 10.082, 6.217], [3.843, 5.244, 7.253], [3.433, 1.978, 18.227], [5.282, 7.568, 21.861], [5.281, 10.292, 21.668], [8.798, 4.684, 16.36], [8.782, 7.568, 21.86], [7.034, 5.082, 23.622], [4.682, 4.449, 16.334], [7.693, 1.231, 16.765], [8.784, 10.291, 21.668], [0.031, 2.641, 23.672], [8.782, 3.789, 23.249], [8.592, 4.866, 19.593], [6.858, 2.423, 18.243], [3.531, 5.082, 23.622], [8.78, 2.317, 21.86], [3.573, 7.646, 17.603], [3.531, 7.89, 23.674], [7.032, 2.64, 23.678], [9.027, 10.28, 19.585], [0.049, 1.001, 20.044], [8.843, 3.492, 18.187], [8.783, 9.038, 23.251], [0.032, 7.89, 23.674], [0.033, 10.333, 23.625], [0.509, 4.654, 16.686], [1.807, 5.185, 19.497], [3.177, 3.101, 16.358], [7.516, 6.364, 15.847], [5.272, 1.167, 17.55], [0.123, 8.77, 20.118], [0.024, 9.808, 17.958], [0.031, 5.083, 23.622], [1.783, 3.788, 23.249], [1.348, 6.341, 15.591], [2.169, 3.441, 18.916], [7.021, 6.289, 19.876], [7.032, 10.331, 23.625], [3.28, 1.068, 19.995], [6.74, 2.88, 14.448], [8.784, 5.042, 21.665], [4.859, 3.582, 18.334], [1.783, 10.291, 21.668], [5.283, 5.042, 21.666], [5.283, 2.317, 21.862], [8.299, 8.531, 18.76], [5.283, 3.789, 23.249], [7.032, 6.453, 22.149], [1.768, 4.592, 14.3], [8.804, 6.118, 17.97], [-0.068, 5.937, 19.961], [1.783, 2.317, 21.86], [9.777, 5.817, 14.869], [3.532, 2.641, 23.675], [3.532, 1.202, 22.15], [5.388, 5.092, 19.594], [7.033, 7.89, 23.676], [1.781, 5.042, 21.666], [1.782, 9.038, 23.25], [3.578, 6.005, 19.956], [2.172, 0.574, 17.641], [0.031, 6.452, 22.148], [5.283, 9.039, 23.251], [0.031, 1.202, 22.149], [1.782, 7.569, 21.858], [3.532, 10.332, 23.626], [2.49, 8.467, 16.155], [3.379, 5.958, 16.094], [1.699, 10.215, 19.549], [1.666, 6.596, 18.012], [7.031, 1.203, 22.151], [3.532, 6.453, 22.148], [7.031, 7.397, 17.583], [5.394, 8.697, 17.411], [9.695, 0.529, 12.601], [2.886, 8.716, 19.059], [4.486, 4.138, 14.116], [7.662, 8.795, 16.198], [5.291, 6.134, 17.778], [6.424, 9.857, 12.316], [-0.222, 7.653, 18.516], [7.784, 0.453, 14.356], [3.037, 4.707, 13.069], [1.176, 3.114, 15.537], [9.433, 2.992, 15.312], [5.13, 10.055, 14.682], [6.776, 3.967, 16.715], [6.905, 3.738, 19.864], [8.514, 8.605, 13.154], [7.395, 8.519, 11.295], [8.022, 1.979, 15.192], [8.986, 7.618, 14.992], [1.206, 1.175, 15.221], [7.456, 1.024, 19.658], [1.074, 9.947, 16.199], [6.224, 10.256, 16.309]]}, "run_times": ["melt and quench of 2 cells with the learned potential PET-MAD, 64 runs (167 atoms): 2,811 to 7,148 s each on 4 vCPUs (AMD EPYC, Intel Xeon).", "r²SCAN relaxation, 128 runs (167 atoms): 130 to 963 s each on 16 vCPUs (AMD EPYC, Intel Xeon).", "HSE06 single point, 4 runs (167 atoms): 444 to 1,041 s each on 16 vCPUs (AMD EPYC, Intel Xeon)."]}